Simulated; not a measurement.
{"material": "amorphous GeO₂", "defect": "Mn in place of Ge", "method": "These results are calculated by density functional theory, in the hybrid HSE06 unless a key names another functional. The film is modelled by 6 periodic cells, with no surface, which were chosen from 11 for a low energy and a wide gap. First the learned potential PET-MAD-S 1.6 quenched them from the melt at about 60 K/ps, with springs to keep hot anions from pairing. r²SCAN then aged each by keeping whichever of over 100 local disturbances lowered it, and r²SCAN+rVV10 relaxed it to zero stress. Plain r²SCAN then relaxed its atoms once more. Each site is a random Ge atom of a cell. The film only relaxes about the defect, and isn't melted or annealed with it, so an impurity that was there during growth may be bonded otherwise. Our plane-wave PAW DFT code relaxed each charge at fixed volume and spin, first in r²SCAN (500 eV) from distorted starts and from the neighbouring charges' structures, and then in HSE06 (450 eV) from the best of those, at the k-point (¼, ¼, ¼), with Γ too for the band edges. Spin–orbit coupling and zero-point motion are left out. Charged cells have Kumagai and Oba's correction, and vertical levels that of Gake et al., both in our own code, with the film's dielectric constants from perturbation theory in r²SCAN, at Γ in one to three of its cells.", "known_error": "In our tests, mostly on vacancies, H and main-group guests in oxides and nitrides, a site's thermodynamic level in HSE06 moved by 0.05 eV in VASP at the same structures (root mean square), by 0.2 in a cell four times as large, and by 0.2 with 60% more starts, which moved a mean of six sites by 0.1. Most hardly moved, and a few by 1 eV or more. Those starts moved HSE06's vertical levels by 0.4 eV, and formation energies in both HSE06 and r²SCAN by 0.2, apart from two sites in Si₃N₄. Where we compared them, HSE06's gaps of such cells lay from about 1.5 eV under measured ones (SiO₂ and AlN) to about 1 over (Nb₂O₅), so whether a level near an edge is in a real film's gap isn't settled.", "check_against_measurements": "In HSE06, eleven vertical levels in amorphous oxides were 0.9 eV from measured absorption, photoemission and detrapping energies (root mean square), which misses our bar of 0.6, though an absorption also has the attraction that these leave out. The error in a change was 1.2 eV, against 2.1 for predicting none. HSE06's thermodynamic levels in two silicate glasses failed against redox potentials in melts: under 80% of pairs were in order, and changes were worse than predicting none. A melt compensates each charge and these cells don't, and the errors follow the defect's charge, by about 1 eV for each unit.", "definitions": "A level is the Fermi level at which two relaxed charges are equal in energy, whatever barrier lies between them. A vertical level keeps the atoms of its first charge, and has no attraction between electron and hole. Each method's edges are its own highest filled and lowest empty levels of the same cell with nothing added. They can be tail states, and they and the film's own traps can lie on the miscoordinated atoms that a fast quench leaves. U is the level at which a charge gains an electron less that at which it loses one. It is given only at sites where every carrier is on or beside the defect, and the spin on the Mn changes in both steps with no bond between anions made or broken, so its mean needn't be the difference of the mean levels. A carrier counts as spread if under about half of it lies in a sphere of 15 atoms' volume. So small a cell can't hold a shallow, hydrogen-like state. A state with no unpaired electron is spin-restricted. Each method has its own state of each charge, which is the lowest that it found, except that one with a spread carrier has to be 0.7 eV lower to count, and one with a carrier trapped elsewhere 0.5 eV. Charges that weren't tried can be lower, as the film itself can trap further carriers. A bond is any contact within 0.45 Å of the covalent radii's sum that no third atom bridges at over 80°. Formation energies have the Fermi level at the method's own valence edge, and exchange atoms with δ-Mn and Ge. They leave out what the glass itself gained, where undoing the defect shows a gain. If the Mn held all the change, its formal valence would be the charge plus 4. An atom's spin or share is that in its Voronoi cell.", "charges_tried": ["+1", "0", "−1", "−2"], "site": "3 of 6", "place_angstrom": [6.32, 7.17, 9.45], "bonds_of_the_Ge_that_was_there_in_r2scan": "O at 1.73, O at 1.73, O at 1.74, O at 1.76 Å", "the_host_cells_atoms_by_number_of_bonds_in_r2scan": {"Ge": {"4": 36}, "O": {"2": 72}}, "structure_before_relaxing_made_from_the_r2scan_host": {"lattice_angstrom": [[11.871, 0.337, -0.143], [0.337, 11.503, -0.163], [-0.143, -0.163, 11.832]], "positions_angstrom": {"Ge1": [6.49, 5.72, 2.57], "Ge2": [10.63, 5.95, 10.09], "Ge3": [8.64, 4.11, 6.23], "Ge4": [8.66, 0.97, 2.35], "Ge5": [1.53, 6.76, 9.7], "Ge6": [4.38, 7.47, 6.93], "Ge7": [0.75, 2.35, 8.6], "Ge8": [7.07, 1.89, 9.2], "Ge9": [2.0, 2.02, 1.75], "Ge10": [11.28, 3.76, 1.53], "Ge11": [10.43, 9.79, 6.23], "Ge12": [10.94, 9.11, 3.03], "Ge13": [4.74, 0.14, 9.96], "Ge14": [5.95, 2.52, 6.36], "Ge15": [2.96, 2.74, 10.77], "Ge16": [10.2, 1.43, 7.1], "Ge17": [7.87, 9.61, 2.32], "Ge18": [10.35, 2.69, 4.35], "Ge19": [2.46, -0.08, 8.07], "Ge20": [8.98, 5.79, 0.71], "Ge21": [9.36, 3.16, 10.89], "Ge22": [9.09, 7.11, 7.65], "Ge23": [11.99, 11.28, 1.02], "Ge24": [1.17, 9.81, 10.39], "Ge25": [5.7, 9.36, 11.66], "Ge26": [5.48, 4.32, 10.56], "Ge27": [6.53, 2.87, 1.51], "Ge28": [1.08, 4.96, 7.02], "Ge29": [4.41, 2.28, 3.77], "Ge30": [5.75, 7.99, 4.33], "Ge31": [1.73, 9.08, 6.42], "Ge32": [0.99, 6.77, 4.46], "Ge33": [3.48, 6.62, 2.73], "Ge34": [3.84, 4.47, 5.81], "Ge35": [3.2, 8.12, 0.17], "O36": [11.49, 7.48, 3.33], "O37": [11.06, 1.67, 5.58], "O38": [2.1, 1.61, 7.77], "O39": [6.76, 9.13, 3.55], "O40": [5.52, 8.43, 6.01], "O41": [2.46, 7.19, 1.43], "O42": [9.08, 2.77, 7.31], "O43": [4.82, 8.44, 0.72], "O44": [2.28, 10.72, 6.39], "O45": [10.09, 0.27, 1.73], "O46": [4.38, 3.99, 4.21], "O47": [9.88, 4.24, 5.01], "O48": [7.93, 7.46, 8.9], "O49": [0.08, 3.75, 7.76], "O50": [7.67, 6.58, 1.54], "O51": [3.05, 7.05, 10.5], "O52": [8.33, 4.36, -0.11], "O53": [6.54, 6.42, 4.16], "O54": [0.44, 5.8, 10.69], "O55": [4.79, 3.66, 7.03], "O56": [0.74, 8.33, 9.57], "O57": [7.11, 3.57, 5.57], "O58": [8.68, 1.9, 9.9], "O59": [10.59, 2.71, 0.29], "O60": [4.82, 10.84, 11.33], "O61": [4.43, 10.92, 8.32], "O62": [7.86, 1.84, 1.06], "O63": [2.23, 5.81, 3.68], "O64": [4.19, 7.98, 3.56], "O65": [1.06, 0.57, 1.58], "O66": [0.29, 6.03, 5.89], "O67": [5.19, 6.67, 8.23], "O68": [9.32, 8.48, 6.59], "O69": [6.66, 1.46, 7.54], "O70": [6.44, 0.49, 10.02], "O71": [2.78, 1.84, 3.31], "O72": [0.3, 9.51, 2.17], "O73": [10.33, 5.21, 1.71], "O74": [7.35, 9.62, 0.65], "O75": [1.84, 11.0, 9.33], "O76": [2.95, 8.32, 7.47], "O77": [11.46, 2.91, 3.05], "O78": [10.56, 6.72, 8.52], "O79": [6.13, 5.95, 10.69], "O80": [3.72, 4.3, 10.41], "O81": [9.85, 11.31, 6.92], "O82": [3.98, 1.7, 9.82], "O83": [1.92, 5.91, 8.23], "O84": [11.67, 10.81, 11.13], "O85": [1.7, 8.34, 4.85], "O86": [10.59, 10.02, 4.5], "O87": [3.21, 2.17, 0.51], "O88": [3.9, 6.21, 5.83], "O89": [6.46, 3.53, 9.34], "O90": [1.13, 3.53, 1.41], "O91": [9.57, 6.65, 11.31], "O92": [7.99, 11.25, 2.85], "O93": [11.98, 9.39, 6.93], "O94": [5.69, 3.48, 0.15], "O95": [11.3, 1.53, 8.46], "O96": [8.88, 1.99, 3.73], "O97": [5.07, 1.51, 5.2], "O98": [4.82, 5.72, 2.0], "O99": [5.89, 8.75, 10.04], "O100": [9.41, 8.8, 2.23], "O101": [2.19, 4.01, 6.08], "O102": [1.3, 2.78, 10.2], "O103": [5.44, 1.89, 2.43], "O104": [2.25, 9.48, 11.74], "O105": [10.28, 4.25, 9.87], "O106": [7.13, 4.12, 2.59], "O107": [8.41, 5.7, 6.88], "Mn108": [6.32, 7.17, 9.45]}}, "gap_in_hse06_ev": 5.15, "gap_in_r2scan_ev": 3.84, "levels": [{"charges": "+1/0", "above_valence_edge_in_hse06_ev": 2.65, "below_conduction_edge_in_hse06_ev": 2.5, "above_valence_edge_in_r2scan_ev": 2.17}, {"charges": "0/−1", "above_valence_edge_in_hse06_ev": 2.73, "below_conduction_edge_in_hse06_ev": 2.42, "above_valence_edge_in_r2scan_ev": 2.36}, {"charges": "−1/−2", "above_valence_edge_in_hse06_ev": 5.05, "below_conduction_edge_in_hse06_ev": 0.1, "above_valence_edge_in_r2scan_ev": 4.39}], "vertical_levels": [{"from_charge": "+1", "to_charge": "0", "above_valence_edge_in_hse06_ev": 4.77, "below_conduction_edge_in_hse06_ev": 0.38}, {"from_charge": "0", "to_charge": "+1", "above_valence_edge_in_hse06_ev": 0.21, "below_conduction_edge_in_hse06_ev": 4.94}, {"from_charge": "0", "to_charge": "−1", "above_valence_edge_in_hse06_ev": 4.43, "below_conduction_edge_in_hse06_ev": 0.72}, {"from_charge": "−1", "to_charge": "0", "above_valence_edge_in_hse06_ev": 1.36, "below_conduction_edge_in_hse06_ev": 3.79}, {"from_charge": "−2", "to_charge": "−1", "above_valence_edge_in_hse06_ev": 3.15, "below_conduction_edge_in_hse06_ev": 2.0}], "u_by_charge_in_hse06_ev": {"0": 0.08, "−1": 2.32}, "states_in_hse06": [{"charge": "+1", "unpaired_electrons": 2, "carriers": "on or beside the defect", "lowest_of_the_charges_tried_at_fermi_levels": "below 2.65 eV", "formation_energy_in_r2scan_ev": -1.29, "correction_included_in_hse06_ev": 0.12, "bonds_of_the_added_Mn": "O at 1.54, O at 1.73, O at 1.73, O at 1.73 Å", "atoms_with_most_spin": [{"atom": "Mn108", "spin": 1.77}], "unpaired_electrons_tried_in_either_method": [0, 2], "starts": {"HSE06": 1, "r²SCAN": 13}, "largest_force_ev_per_angstrom": 0.043, "relaxed_positions_of_atoms_that_moved_over_0.15_angstrom": {"Ge2": [10.47, 6.1, 10.01], "Ge3": [8.88, 4.11, 5.92], "Ge4": [8.65, 0.89, 1.98], "Ge8": [7.02, 1.68, 9.21], "Ge9": [1.47, 1.52, 2.48], "Ge10": [11.26, 4.09, 1.25], "Ge11": [10.55, 9.86, 5.98], "Ge12": [10.83, 8.85, 2.96], "Ge13": [5.01, -0.33, 9.93], "Ge14": [6.17, 2.57, 6.32], "Ge15": [1.61, 2.91, 11.54], "Ge16": [10.37, 1.41, 6.69], "Ge18": [10.6, 2.69, 3.94], "Ge19": [2.64, 0.02, 8.05], "Ge20": [8.81, 5.87, 0.67], "Ge21": [9.21, 3.33, 10.81], "Ge22": [9.11, 7.2, 7.3], "Ge23": [11.74, 11.04, 0.93], "Ge24": [1.47, 9.83, 10.42], "Ge25": [6.08, 8.63, 11.59], "Ge26": [4.54, 2.56, 10.85], "Ge27": [6.24, 2.74, 1.7], "Ge28": [1.22, 4.94, 7.15], "Ge29": [4.25, 2.14, 4.02], "Ge31": [1.79, 9.22, 6.4], "Ge33": [3.43, 6.68, 2.86], "Ge34": [3.97, 4.5, 5.92], "Ge35": [3.31, 8.04, 0.25], "O36": [11.49, 7.31, 3.43], "O37": [11.22, 1.61, 5.13], "O38": [2.33, 1.74, 8.11], "O39": [6.64, 9.31, 3.63], "O41": [2.45, 7.35, 1.58], "O42": [9.47, 2.87, 7.01], "O43": [4.97, 8.13, 0.75], "O44": [2.41, 10.86, 6.36], "O45": [9.77, 0.11, 0.94], "O46": [4.27, 3.87, 4.31], "O47": [10.07, 4.19, 4.62], "O48": [7.66, 7.76, 8.11], "O49": [0.21, 3.75, 7.92], "O50": [7.46, 6.55, 1.53], "O51": [2.98, 6.81, 10.71], "O52": [8.18, 4.44, -0.14], "O54": [0.29, 5.83, 10.54], "O55": [5.15, 3.82, 7.0], "O56": [0.89, 8.39, 9.63], "O57": [7.36, 3.44, 5.37], "O58": [8.59, 2.06, 9.85], "O59": [10.47, 2.9, 0.24], "O60": [5.25, 9.57, 10.38], "O61": [4.67, 11.23, 8.16], "O62": [7.45, 1.7, 1.01], "O65": [0.47, 0.12, 2.42], "O66": [0.36, 5.95, 6.02], "O67": [5.06, 6.99, 8.54], "O68": [9.51, 8.48, 6.2], "O69": [7.01, 1.6, 7.48], "O70": [6.7, 0.08, 9.82], "O71": [2.58, 1.57, 3.79], "O72": [-0.14, 9.11, 1.74], "O73": [10.13, 5.3, 1.74], "O75": [2.14, 10.92, 9.29], "O77": [11.91, 3.12, 2.71], "O78": [10.35, 6.97, 8.51], "O79": [7.17, 5.28, 9.0], "O80": [3.02, 3.43, 10.69], "O81": [9.85, 11.39, 6.48], "O82": [4.21, 0.84, 10.97], "O84": [12.07, 11.02, 11.11], "O86": [10.86, 10.01, 4.27], "O87": [2.17, 1.89, 0.95], "O88": [3.99, 6.23, 5.95], "O89": [5.73, 2.79, 9.61], "O90": [0.9, 4.25, 0.72], "O92": [8.29, 11.23, 2.89], "O93": [12.03, 9.61, 6.88], "O94": [5.31, 3.46, 0.45], "O95": [11.53, 1.29, 7.96], "O96": [9.32, 2.14, 2.97], "O97": [5.11, 1.5, 5.4], "O98": [4.67, 5.67, 2.17], "O99": [6.85, 7.32, 10.72], "O100": [9.19, 8.52, 2.48], "O101": [2.37, 3.97, 6.31], "O102": [0.55, 2.27, 10.34], "O103": [5.15, 1.72, 2.61], "O104": [2.57, 9.46, 11.73], "O105": [10.08, 4.42, 9.78], "O106": [6.94, 4.03, 2.64], "O107": [8.72, 5.72, 6.49], "Mn108": [6.68, 6.74, 9.1]}}, {"charge": "0", "unpaired_electrons": 3, "carriers": "on or beside the defect", "lowest_of_the_charges_tried_at_fermi_levels": "above 2.65 eV and below 2.73 eV", "formation_energy_in_r2scan_ev": 0.87, "bonds_of_the_added_Mn": "O at 1.73, O at 1.73, O at 1.76, O at 1.79 Å", "atoms_with_most_spin": [{"atom": "Mn108", "spin": 2.72}], "unpaired_electrons_tried_in_either_method": [1, 3], "starts": {"HSE06": 1, "r²SCAN": 12}, "largest_force_ev_per_angstrom": 0.015, "relaxed_positions_of_atoms_that_moved_over_0.15_angstrom": {"O45": [9.96, 0.18, 1.46], "O48": [7.87, 7.73, 8.63], "O65": [0.89, 0.62, 1.77], "O67": [5.15, 6.71, 8.37], "O68": [9.44, 8.42, 6.38], "O73": [10.39, 5.35, 1.52], "O77": [11.54, 3.21, 3.09], "O84": [11.77, 10.92, 11.04], "O87": [3.12, 1.99, 0.47], "O91": [9.36, 6.67, 11.16], "O96": [9.01, 2.11, 3.51], "O99": [6.08, 8.73, 10.06]}}, {"charge": "−1", "unpaired_electrons": 4, "carriers": "on or beside the defect", "lowest_of_the_charges_tried_at_fermi_levels": "above 2.73 eV and below 5.05 eV", "formation_energy_in_r2scan_ev": 3.23, "correction_included_in_hse06_ev": 0.29, "bonds_of_the_added_Mn": "O at 1.84, O at 1.85, O at 1.85, O at 1.87 Å", "atoms_with_most_spin": [{"atom": "Mn108", "spin": 3.69}], "unpaired_electrons_tried_in_either_method": [0, 2, 4], "starts": {"HSE06": 1, "r²SCAN": 16}, "largest_force_ev_per_angstrom": 0.011, "relaxed_positions_of_atoms_that_moved_over_0.15_angstrom": {"Ge2": [10.51, 5.98, 10.0], "Ge4": [8.72, 1.04, 2.17], "Ge7": [0.8, 2.25, 8.47], "Ge10": [11.35, 3.91, 1.48], "Ge13": [4.84, -0.09, 9.78], "Ge15": [2.89, 2.44, 10.77], "Ge16": [10.21, 1.38, 6.92], "Ge17": [7.86, 9.87, 2.61], "Ge18": [10.46, 2.89, 4.23], "Ge19": [2.6, -0.09, 7.89], "Ge22": [8.95, 7.18, 7.51], "Ge23": [11.87, 11.31, 0.88], "Ge24": [1.3, 9.86, 10.31], "Ge25": [5.99, 9.16, 11.76], "Ge26": [5.29, 4.25, 10.65], "Ge30": [5.82, 8.07, 4.45], "Ge33": [3.52, 6.78, 2.78], "O37": [10.98, 1.68, 5.36], "O38": [2.2, 1.6, 7.65], "O39": [6.89, 9.32, 3.92], "O41": [2.5, 7.4, 1.51], "O44": [2.36, 10.71, 6.24], "O45": [9.85, 0.17, 1.23], "O48": [7.64, 7.84, 8.36], "O54": [0.3, 5.85, 10.65], "O57": [7.17, 3.4, 5.53], "O60": [4.93, 10.17, 10.77], "O61": [4.6, 10.94, 8.02], "O62": [7.65, 1.78, 1.01], "O64": [4.3, 8.11, 3.6], "O65": [0.72, 0.67, 1.89], "O67": [5.08, 6.69, 8.42], "O68": [9.47, 8.36, 6.31], "O72": [0.15, 9.49, 1.96], "O73": [10.4, 5.38, 1.49], "O74": [6.95, 10.22, 1.18], "O75": [2.04, 10.92, 9.16], "O77": [11.68, 3.43, 3.15], "O78": [10.38, 6.76, 8.45], "O79": [5.87, 5.84, 10.83], "O80": [3.55, 4.02, 10.41], "O81": [9.85, 11.27, 6.74], "O82": [3.93, 1.39, 9.86], "O84": [11.87, 11.02, 10.98], "O86": [10.76, 10.03, 4.4], "O87": [3.03, 1.77, 0.47], "O89": [6.33, 3.42, 9.5], "O90": [1.18, 3.48, 1.23], "O91": [9.38, 6.66, 11.15], "O92": [8.34, 11.45, 3.15], "O94": [5.46, 3.41, 0.27], "O95": [11.39, 1.4, 8.2], "O96": [9.21, 2.36, 3.16], "O99": [7.09, 8.25, 10.85], "O100": [9.28, 8.89, 2.29], "O102": [1.25, 2.49, 10.13], "Mn108": [6.47, 7.08, 9.57]}}, {"charge": "−2", "unpaired_electrons": 5, "carriers": "on or beside the defect", "lowest_of_the_charges_tried_at_fermi_levels": "above 5.05 eV", "formation_energy_in_r2scan_ev": 7.62, "correction_included_in_hse06_ev": 1.05, "bonds_of_the_added_Mn": "O at 1.96, O at 1.97, O at 2.04, O at 2.15 Å", "atoms_with_most_spin": [{"atom": "Mn108", "spin": 4.62}], "unpaired_electrons_tried_in_either_method": [1, 3, 5], "starts": {"HSE06": 1, "r²SCAN": 14}, "largest_force_ev_per_angstrom": 0.01, "relaxed_positions_of_atoms_that_moved_over_0.15_angstrom": {"Ge6": [4.4, 7.39, 7.09], "Ge11": [10.54, 9.88, 6.15], "Ge13": [4.87, -0.3, 10.05], "Ge15": [3.02, 2.48, 10.68], "Ge17": [7.93, 9.58, 2.53], "Ge19": [2.66, -0.02, 8.14], "Ge22": [9.1, 7.29, 7.6], "Ge25": [5.68, 9.55, 11.9], "Ge30": [5.81, 7.93, 4.47], "Ge31": [1.85, 9.19, 6.42], "O39": [6.94, 9.06, 3.83], "O41": [2.47, 7.37, 1.52], "O44": [2.54, 10.77, 6.41], "O48": [8.04, 7.96, 8.7], "O51": [2.94, 6.91, 10.63], "O54": [0.29, 5.82, 10.73], "O60": [4.9, 11.09, 11.68], "O61": [4.51, 10.68, 8.32], "O67": [5.05, 6.66, 8.43], "O68": [9.59, 8.44, 6.35], "O73": [10.35, 5.28, 1.52], "O74": [7.31, 9.58, 0.92], "O75": [1.8, 10.95, 9.18], "O79": [6.07, 5.83, 10.96], "O80": [3.75, 4.01, 10.26], "O82": [3.75, 1.17, 9.79], "O86": [10.77, 10.14, 4.43], "O91": [9.37, 6.62, 11.17], "O92": [8.1, 11.23, 3.03], "O93": [12.09, 9.64, 6.91], "O94": [5.66, 3.23, 0.02], "O99": [5.87, 9.37, 10.17], "O102": [1.33, 2.63, 10.17], "O104": [2.37, 9.51, 11.6], "O106": [7.01, 4.06, 2.49], "Mn108": [6.43, 7.36, 9.66]}}]}